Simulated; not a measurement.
{"subject": "Diffusion of Ar along the Σ3 (112)[1-10] symmetric tilt boundary of Ta (bcc)", "series": ["Solutes and the host's own atoms diffusing along the Σ3 (112)[1-10] symmetric tilt boundary of Ta (bcc), in which the moving element changes", "Diffusion of Ar along grain boundaries of Ta (bcc), in which the boundary changes", "Diffusion of Ar along the Σ3 (112)[1-10] symmetric tilt boundary of metals, in which the host changes"], "method": "Plane-wave PAW r²SCAN, at a cutoff of 330 eV, with no spin–orbit coupling, zero-point energy, tunnelling or entropy. The periodic cell has 108 sites and one defect, 9.3 Å from its images. Its size is fixed, as are the atoms at its second boundary, 12.2 Å away. The perfect crystal's cell has 128 sites, and meshes that are about as dense. A learned potential proposed the defect's forms and the hops between them, some of several atoms at once, within about 4.5 Å of the boundary. An optimiser of ours then relaxed on r²SCAN's forces the forms that might be lowest, and the forms and saddles of the lowest routes, aiming at 0.03 eV/Å, on 5 k-points and with a Gaussian smearing of 0.25 eV. Those runs had no spin. Hops in which atoms pass from site to site in a ring round the cell were left out. Each relaxed hop was traced from end to end, in steps that move no atom by more than about 1 Å, so a short one may have no points but its ends and its top. No frequencies were calculated. Each energy is a single point on 30 k-points, with a search for lower electronic states, extrapolated from a smearing of 0.15 eV. There the program solves a few k-points and interpolates to the rest, and the search's trials take a coarser mesh. The other methods are such single points on r²SCAN's deciding structures, on 30 k-points, scaled to their own volume of Ta: PBEsol (330 eV, lengths × 0.9924) and RPBE (330 eV, lengths × 1.0104). Lengths, charges and moments are r²SCAN's. A route is a chain of hops that carries Ar on without end, at least partly along the named direction, and its migration barrier is its highest point over that defect's lowest form. A guest and its vacancy or extra atom travel together, within about half the cell's width, so routes on which they part are left out. Each activation energy counts from the lowest state in its own cell, so where the boundary binds the mover it can have a higher one than the crystal and still carry more. An activation energy adds the cost of forming that defect from the lowest state of Ar in the same cell, with the host's atoms taken from or given to the perfect crystal.", "known_errors": "In random cases without a gap, a second search, twice as hard and on another potential, changed the easiest direction's value by 0.03 eV on average (2% of the mean value), and by over 0.1 eV in 4 of 32, and the other direction's by 0.02 eV on average (1% of the mean value), and by over 0.1 eV in 3 of 32. In tests, mostly of metals' grain boundaries, a new search in a cell of about twice the area changed the easiest direction's value by 0.15 eV on average (8% of the mean value), and by over 0.1 eV in 7 of 12, and the other direction's by 0.13 eV on average (6% of the mean value), and by over 0.1 eV in 3 of 11. One ordered boundary or interface at 0 K isn't a real one, which is more disordered and has many routes.", "lab_check": "This sort missed its lab check, of activation energies in metals. Differences between guests in one metal were off by 0.41 eV, or 148% of their measured size. Differences between metals' self-diffusion were off by 0.50 eV, or 54% of their measured size. Most guests' measurements are of the triple product, which includes segregation, and were compared with the route's top over the guest in the perfect crystal. The median of three of our higher-energy boundaries stood for a polycrystal. Each was taken in its easiest direction, though a real polycrystal needs the harder ones too.", "clean_boundary": {"method": "r²SCAN", "crystal": "bcc", "sigma": 3, "disorientation_deg": 60.0, "energy_J_m2": 0.256, "excess_volume_A": 0.04, "work_of_separation_J_m2": 5.55, "roomiest_hole_radius_A": 1.9, "roomiest_hole_radius_in_the_bulk_A": 1.85, "repeat_in_coincidence_cells": 1, "found_by": "A search of 3,547 trials on interatomic potentials, ranked by the learned PET-MAD, varied the grains' slide, the boundary's number of atoms and its repeat, at the crystal's composition. r²SCAN relaxed the lowest candidates, and this is the lowest of those that ended soundly, or the simplest that ties with it."}, "doubts": ["Some of these results are doubtful; see the notes after them."], "in_the_perfect_crystal": [{"defect": "Ar on a site", "searched": {"PET-MAD": {"starts": 5, "forms": 1}, "r²SCAN": {"forms": 1}}, "forms": [{"form": "A", "Ar": {"neighbours_A": {"Ta": [2.64, 2.65, 2.65, 2.65, 2.75]}, "next_atom_beyond_those_A": 3.28, "Voronoi_volume_A3": 18.8, "from_the_nearest_Ta_site_A": 0.66, "Bader_charge_e": -0.36}, "over_the_lowest_form_eV": {"r²SCAN": 0.0}}], "lowest_form_over_the_lowest_state_of_Ar_here_eV": {"r²SCAN": 0.0, "PBEsol": 0.0, "RPBE": 0.0}}, {"defect": "Ar in place of Ta, with one Ta vacancy", "searched": {"PET-MAD": {"starts": 27, "forms": 9, "paths": 73}, "r²SCAN": {"forms": 3, "paths": 2, "further_tops_looked_at": 1}}, "forms": [{"form": "A", "Ar": {"neighbours_A": {"Ta": [2.84, 2.84, 2.85, 2.85, 2.86, 2.86]}, "next_atom_beyond_those_A": 3.55, "Voronoi_volume_A3": 22.9, "from_the_nearest_Ta_site_A": 1.41, "Bader_charge_e": -0.26}, "emptiest_Ta_site_before_it_was_emptied": {"neighbours_A": {"Ta": [2.86, 2.86, 2.86, 2.86, 2.86, 2.86, 2.86, 2.86, 3.3, 3.3, 3.3, 3.3, 3.3, 3.3]}, "next_atom_beyond_those_A": 4.67, "Voronoi_volume_A3": 18.0}, "nearest_atom_to_that_site_now_A": 1.46, "Ar_to_that_A": 1.46, "over_the_lowest_form_eV": {"r²SCAN": 0.0}}, {"form": "B", "Ar": {"neighbours_A": {"Ta": [2.64, 2.64, 2.64, 2.71, 2.91]}, "next_atom_beyond_those_A": 3.29, "Voronoi_volume_A3": 19.3, "from_the_nearest_Ta_site_A": 0.67, "Bader_charge_e": -0.33}, "emptiest_Ta_site_before_it_was_emptied": {"neighbours_A": {"Ta": [2.86, 2.86, 2.86, 2.86, 2.86, 2.86, 2.86, 2.86, 3.3, 3.3, 3.3, 3.3, 3.3, 3.3]}, "next_atom_beyond_those_A": 4.67, "Voronoi_volume_A3": 18.0}, "nearest_atom_to_that_site_now_A": 2.43, "Ar_to_that_A": 4.73, "over_the_lowest_form_eV": {"r²SCAN": 1.69}}], "lowest_form_over_the_lowest_state_of_Ar_here_eV": {"r²SCAN": 1.36, "PBEsol": 1.48, "RPBE": 1.17}, "main_hops": [{"hop": 1, "between_forms": ["B", "one that isn't listed"], "atoms_that_move_A": [["Ar", 0.95]], "Ar_at_the_top": {"neighbours_A": {"Ta": [2.6, 2.75, 2.92, 2.99, 2.99, 3.0, 3.0, 3.07, 3.28, 3.28]}, "next_atom_beyond_those_A": 3.42, "Voronoi_volume_A3": 19.4, "Bader_charge_e": -0.31}, "top_over_the_lowest_form_eV": {"r²SCAN": 1.79}}, {"hop": 2, "between_forms": ["A", "B"], "atoms_that_move_A": [["Ta", 2.38], ["Ar", 1.16]], "Ar_at_the_top": {"neighbours_A": {"Ta": [2.64, 2.65, 2.66, 2.78]}, "next_atom_beyond_those_A": 3.18, "Voronoi_volume_A3": 20.3, "Bader_charge_e": -0.31}, "top_over_its_two_ends_eV": {"r²SCAN": [1.81, 0.12]}, "top_over_the_lowest_form_eV": {"r²SCAN": 1.81}}], "lowest_route_in_any_direction": {"hops_in_a_repeat": 8, "repeat_A": 3.3, "highest_hop": 2, "migration_barrier_eV": {"r²SCAN": 1.81, "PBEsol": 1.7, "RPBE": 1.69}}}, {"defect": "Ar as an interstitial, or on a site beside an interstitial Ta atom", "searched": {"PET-MAD": {"starts": 42, "forms": 2, "paths": 92}, "r²SCAN": {"forms": 1, "paths": 1, "further_tops_looked_at": 4}}, "forms": [{"form": "A", "Ar": {"neighbours_A": {"Ta": [2.25, 2.25, 2.48, 2.48, 2.48, 2.48]}, "next_atom_beyond_those_A": 3.72, "Voronoi_volume_A3": 13.7, "from_the_nearest_Ta_site_A": 1.65, "Bader_charge_e": -0.74}, "over_the_lowest_form_eV": {"r²SCAN": 0.0}}], "lowest_form_over_the_lowest_state_of_Ar_here_eV": {"r²SCAN": 1.23, "PBEsol": 1.33, "RPBE": 1.59}, "main_hops": [{"hop": 1, "between_forms": ["A", "A"], "atoms_that_move_A": [["Ar", 1.65]], "Ar_at_the_top": {"neighbours_A": {"Ta": [2.31, 2.31, 2.31, 2.32]}, "next_atom_beyond_those_A": 3.03, "Voronoi_volume_A3": 14.8, "Bader_charge_e": -0.62}, "top_over_its_two_ends_eV": {"r²SCAN": [0.7, 0.7]}, "top_over_the_lowest_form_eV": {"r²SCAN": 0.7}}], "lowest_route_in_any_direction": {"hops_in_a_repeat": 2, "repeat_A": 3.3, "highest_hop": 1, "migration_barrier_eV": {"r²SCAN": 0.7, "PBEsol": 0.69, "RPBE": 0.53}}}], "at_the_boundary": [{"defect": "Ar on a site", "searched": {"PET-MAD": {"starts": 15, "forms": 4}, "r²SCAN": {"forms": 3}}, "forms": [{"form": "A", "Ar": {"height_A": 2.29, "neighbours_A": {"Ta": [2.62, 2.66, 2.67, 2.7, 2.79]}, "next_atom_beyond_those_A": 3.15, "Voronoi_volume_A3": 18.8, "from_the_nearest_Ta_site_A": 0.55, "Bader_charge_e": -0.35}, "over_the_lowest_form_eV": {"r²SCAN": 0.0}}, {"form": "B", "Ar": {"height_A": 2.55, "neighbours_A": {"Ta": [2.64, 2.65, 2.65, 2.67, 2.78]}, "next_atom_beyond_those_A": 3.19, "Voronoi_volume_A3": 18.6, "from_the_nearest_Ta_site_A": 0.59, "Bader_charge_e": -0.36}, "over_the_lowest_form_eV": {"r²SCAN": 0.07}}], "lowest_form_over_the_lowest_state_of_Ar_here_eV": {"r²SCAN": 0.0, "PBEsol": 0.0, "RPBE": 0.0}}, {"defect": "Ar in place of Ta, with one Ta vacancy", "searched": {"PET-MAD": {"starts": 92, "forms": 57, "paths": 1268}, "r²SCAN": {"forms": 22, "paths": 22, "further_tops_looked_at": 113}}, "forms": [{"form": "A", "Ar": {"height_A": 1.91, "neighbours_A": {"Ta": [2.71, 2.82, 2.83, 2.9, 2.91, 3.12, 3.26, 3.41, 3.42]}, "next_atom_beyond_those_A": 3.65, "Voronoi_volume_A3": 22.6, "from_the_nearest_Ta_site_A": 0.31, "Bader_charge_e": -0.26}, "emptiest_Ta_site_before_it_was_emptied": {"height_A": 2.08, "neighbours_A": {"Ta": [2.81, 2.83, 2.84, 2.84, 2.86, 2.86, 2.86, 2.86, 3.28, 3.29, 3.29, 3.38, 3.38, 3.58]}, "next_atom_beyond_those_A": 4.4, "Voronoi_volume_A3": 18.0}, "nearest_atom_to_that_site_now_A": 1.44, "Ar_to_that_A": 5.46, "host_atoms_well_off_their_sites": 4, "over_the_lowest_form_eV": {"r²SCAN": 0.0}}, {"form": "B", "Ar": {"height_A": 2.13, "neighbours_A": {"Ta": [2.71, 2.82, 2.83, 2.9, 2.91, 3.1, 3.26, 3.43, 3.43]}, "next_atom_beyond_those_A": 3.64, "Voronoi_volume_A3": 22.6, "from_the_nearest_Ta_site_A": 1.18, "Bader_charge_e": -0.26}, "emptiest_Ta_site_before_it_was_emptied": {"height_A": 2.08, "neighbours_A": {"Ta": [2.81, 2.83, 2.84, 2.84, 2.86, 2.86, 2.86, 2.86, 3.28, 3.29, 3.29, 3.38, 3.38, 3.58]}, "next_atom_beyond_those_A": 4.4, "Voronoi_volume_A3": 18.0}, "nearest_atom_to_that_site_now_A": 1.69, "Ar_to_that_A": 1.69, "over_the_lowest_form_eV": {"r²SCAN": 0.01}}, {"form": "C", "Ar": {"height_A": 0.66, "neighbours_A": {"Ta": [2.65, 2.65]}, "next_atom_beyond_those_A": 2.98, "Voronoi_volume_A3": 23.4, "from_the_nearest_Ta_site_A": 1.37, "Bader_charge_e": -0.24}, "emptiest_Ta_site_before_it_was_emptied": {"height_A": 2.08, "neighbours_A": {"Ta": [2.81, 2.83, 2.84, 2.84, 2.86, 2.86, 2.86, 2.86, 3.28, 3.29, 3.29, 3.38, 3.38, 3.58]}, "next_atom_beyond_those_A": 4.4, "Voronoi_volume_A3": 18.0}, "nearest_atom_to_that_site_now_A": 1.44, "Ar_to_that_A": 1.44, "over_the_lowest_form_eV": {"r²SCAN": 0.16}}, {"form": "D", "Ar": {"height_A": 2.29, "neighbours_A": {"Ta": [2.63, 2.65, 2.65, 2.71, 2.76]}, "next_atom_beyond_those_A": 3.18, "Voronoi_volume_A3": 18.8, "from_the_nearest_Ta_site_A": 0.59, "Bader_charge_e": -0.35}, "emptiest_Ta_site_before_it_was_emptied": {"height_A": 2.08, "neighbours_A": {"Ta": [2.81, 2.83, 2.84, 2.84, 2.86, 2.86, 2.86, 2.86, 3.28, 3.29, 3.29, 3.38, 3.38, 3.58]}, "next_atom_beyond_those_A": 4.4, "Voronoi_volume_A3": 18.0}, "nearest_atom_to_that_site_now_A": 2.57, "Ar_to_that_A": 5.47, "over_the_lowest_form_eV": {"r²SCAN": 1.58}}, {"form": "E", "Ar": {"height_A": 2.28, "neighbours_A": {"Ta": [2.61, 2.65, 2.69, 2.7, 2.79]}, "next_atom_beyond_those_A": 3.08, "Voronoi_volume_A3": 18.7, "from_the_nearest_Ta_site_A": 0.55, "Bader_charge_e": -0.35}, "emptiest_Ta_site_before_it_was_emptied": {"height_A": 2.08, "neighbours_A": {"Ta": [2.81, 2.83, 2.84, 2.84, 2.86, 2.86, 2.86, 2.86, 3.28, 3.29, 3.29, 3.38, 3.38, 3.58]}, "next_atom_beyond_those_A": 4.4, "Voronoi_volume_A3": 18.0}, "nearest_atom_to_that_site_now_A": 2.63, "Ar_to_that_A": 5.25, "over_the_lowest_form_eV": {"r²SCAN": 1.64}}, {"form": "F", "Ar": {"height_A": 1.22, "neighbours_A": {"Ta": [2.62, 2.62, 2.64, 2.7, 2.86, 3.11]}, "next_atom_beyond_those_A": 3.29, "Voronoi_volume_A3": 18.9, "from_the_nearest_Ta_site_A": 0.61, "Bader_charge_e": -0.35}, "emptiest_Ta_site_before_it_was_emptied": {"height_A": 2.08, "neighbours_A": {"Ta": [2.81, 2.83, 2.84, 2.84, 2.86, 2.86, 2.86, 2.86, 3.28, 3.29, 3.29, 3.38, 3.38, 3.58]}, "next_atom_beyond_those_A": 4.4, "Voronoi_volume_A3": 18.0}, "nearest_atom_to_that_site_now_A": 2.42, "Ar_to_that_A": 3.87, "over_the_lowest_form_eV": {"r²SCAN": 1.65}}, {"form": "G", "Ar": {"height_A": 1.78, "neighbours_A": {"Ta": [2.62, 2.63, 2.66, 2.79]}, "next_atom_beyond_those_A": 3.14, "Voronoi_volume_A3": 19.8, "from_the_nearest_Ta_site_A": 0.73, "Bader_charge_e": -0.31}, "emptiest_Ta_site_before_it_was_emptied": {"height_A": 3.39, "neighbours_A": {"Ta": [2.84, 2.84, 2.86, 2.86, 2.86, 2.87, 2.87, 2.91, 3.26, 3.29, 3.29, 3.3, 3.3, 3.32]}, "next_atom_beyond_those_A": 4.66, "Voronoi_volume_A3": 18.0}, "nearest_atom_to_that_site_now_A": 1.86, "Ar_to_that_A": 4.57, "host_atoms_well_off_their_sites": 1, "over_the_lowest_form_eV": {"r²SCAN": 1.97}}], "main_hops": [{"hop": 1, "between_forms": ["G", "B"], "atoms_that_move_A": [["Ta", 1.86], ["Ar", 1.27]], "Ar_at_the_top": {"height_A": 1.78, "neighbours_A": {"Ta": [2.62, 2.63, 2.66, 2.79]}, "next_atom_beyond_those_A": 3.14, "Voronoi_volume_A3": 19.8, "Bader_charge_e": -0.31}, "top": "Its higher end, as no barrier was found between the two.", "top_over_its_two_ends_eV": {"r²SCAN": [0.0, 1.97]}, "top_over_the_lowest_form_eV": {"r²SCAN": 1.97}}, {"hop": 2, "between_forms": ["G", "A"], "atoms_that_move_A": [["Ta", 2.5], ["Ta", 1.41], ["Ta", 1.35], ["Ta", 1.32], ["Ta", 1.26]], "Ta_at_the_top": {"height_A": 2.35, "neighbours_A": {"Ta": [2.76, 2.77, 2.86, 2.92, 3.0, 3.08, 3.1, 3.11, 3.13, 3.29, 3.43]}, "next_atom_beyond_those_A": 3.68, "Voronoi_volume_A3": 20.3, "Bader_charge_e": 0.11}, "top_over_its_two_ends_eV": {"r²SCAN": [0.04, 2.02]}, "top_over_the_lowest_form_eV": {"r²SCAN": 2.02}}, {"hop": 3, "between_forms": ["F", "one that isn't listed"], "atoms_that_move_A": [["Ta", 2.26], ["Ar", 1.12]], "Ar_at_the_top": {"height_A": 1.22, "neighbours_A": {"Ta": [2.6, 2.61, 2.63, 2.77]}, "next_atom_beyond_those_A": 3.12, "Voronoi_volume_A3": 20.3, "Bader_charge_e": -0.32}, "top_over_the_lowest_form_eV": {"r²SCAN": 2.03}}, {"hop": 4, "between_forms": ["D", "E"], "atoms_that_move_A": [["Ta", 2.39]], "Ta_at_the_top": {"height_A": 1.96, "neighbours_A": {"Ta": [2.76, 2.78, 2.82, 2.84, 2.84, 2.85, 3.09, 3.36, 3.4, 3.4, 3.47, 3.57]}, "next_atom_beyond_those_A": 4.05, "Voronoi_volume_A3": 20.9, "Bader_charge_e": 0.04}, "top_over_its_two_ends_eV": {"r²SCAN": [0.46, 0.41]}, "top_over_the_lowest_form_eV": {"r²SCAN": 2.05}}, {"hop": 5, "between_forms": ["C", "F"], "atoms_that_move_A": [["Ta", 2.48], ["Ar", 1.97]], "Ar_at_the_top": {"height_A": 0.12, "neighbours_A": {"Ta": [2.55, 2.63, 2.67, 2.69]}, "next_atom_beyond_those_A": 3.29, "Voronoi_volume_A3": 19.7, "Bader_charge_e": -0.33}, "top_over_its_two_ends_eV": {"r²SCAN": [1.92, 0.43]}, "top_over_the_lowest_form_eV": {"r²SCAN": 2.09}}], "lowest_route_along_[1-10]": {"hops_in_a_repeat": 14, "repeat_A": {"[1-10]": 4.67, "[11-1]": 0.0}, "highest_hop": 2, "migration_barrier_eV": {"r²SCAN": 2.02, "PBEsol": 1.97, "RPBE": 1.94}}, "lowest_route_along_[11-1]": {"hops_in_a_repeat": 18, "repeat_A": {"[1-10]": 4.67, "[11-1]": 2.86}, "highest_hop": 5, "migration_barrier_eV": {"r²SCAN": 2.09, "PBEsol": 1.97, "RPBE": 1.98}}}, {"defect": "Ar as an interstitial, or on a site beside an interstitial Ta atom", "searched": {"PET-MAD": {"starts": 123, "forms": 24, "paths": 1250}, "r²SCAN": {"forms": 10, "paths": 11, "further_tops_looked_at": 59}}, "forms": [{"form": "A", "Ar": {"height_A": 4.67, "neighbours_A": {"Ta": [2.28, 2.3, 2.36, 2.43, 2.47, 2.47]}, "next_atom_beyond_those_A": 3.54, "Voronoi_volume_A3": 13.5, "from_the_nearest_Ta_site_A": 1.56, "Bader_charge_e": -0.77}, "host_atoms_well_off_their_sites": 6, "over_the_lowest_form_eV": {"r²SCAN": 0.0}}, {"form": "B", "Ar": {"height_A": 0.66, "neighbours_A": {"Ta": [2.29, 2.31, 2.36, 2.43, 2.47, 2.47]}, "next_atom_beyond_those_A": 3.54, "Voronoi_volume_A3": 13.5, "from_the_nearest_Ta_site_A": 1.73, "Bader_charge_e": -0.77}, "over_the_lowest_form_eV": {"r²SCAN": 0.03}}, {"form": "C", "Ar": {"height_A": 1.34, "neighbours_A": {"Ta": [2.27, 2.27, 2.42, 2.48, 2.48, 2.53]}, "next_atom_beyond_those_A": 3.48, "Voronoi_volume_A3": 13.9, "from_the_nearest_Ta_site_A": 1.66, "Bader_charge_e": -0.72}, "over_the_lowest_form_eV": {"r²SCAN": 0.21}}, {"form": "D", "Ar": {"height_A": 2.64, "neighbours_A": {"Ta": [2.27, 2.28, 2.45, 2.49, 2.5, 2.5]}, "next_atom_beyond_those_A": 3.62, "Voronoi_volume_A3": 14.0, "from_the_nearest_Ta_site_A": 1.46, "Bader_charge_e": -0.7}, "over_the_lowest_form_eV": {"r²SCAN": 0.43}}], "main_hops": [{"hop": 1, "between_forms": ["C", "C"], "atoms_that_move_A": [["Ar", 2.27]], "Ar_at_the_top": {"height_A": 1.46, "neighbours_A": {"Ta": [2.32, 2.34, 2.35, 2.47, 2.7]}, "next_atom_beyond_those_A": 3.09, "Voronoi_volume_A3": 15.4, "Bader_charge_e": -0.59}, "top_over_its_two_ends_eV": {"r²SCAN": [0.63, 0.63]}, "top_over_the_lowest_form_eV": {"r²SCAN": 0.83}}, {"hop": 2, "between_forms": ["B", "D"], "atoms_that_move_A": [["Ar", 3.89], ["Ta", 0.87]], "Ar_at_the_top": {"height_A": 0.46, "neighbours_A": {"Ta": [2.3, 2.31, 2.32, 2.45]}, "next_atom_beyond_those_A": 2.95, "Voronoi_volume_A3": 15.5, "Bader_charge_e": -0.57}, "top_over_its_two_ends_eV": {"r²SCAN": [1.12, 0.72]}, "top_over_the_lowest_form_eV": {"r²SCAN": 1.15}}], "lowest_route_along_[1-10]": {"hops_in_a_repeat": 3, "repeat_A": {"[1-10]": 4.67, "[11-1]": 0.0}, "highest_hop": 1, "migration_barrier_eV": {"r²SCAN": 0.83, "PBEsol": 0.81, "RPBE": 0.67}}, "lowest_route_along_[11-1]": {"hops_in_a_repeat": 4, "repeat_A": {"[1-10]": 0.0, "[11-1]": 2.86}, "highest_hop": 2, "migration_barrier_eV": {"r²SCAN": 1.15, "PBEsol": 1.08, "RPBE": 0.91}}}], "result": {"in the perfect crystal": {"carried_in_r²SCAN_by": "Ar as an interstitial, or on a site beside an interstitial Ta atom", "activation_energy_eV": {"r²SCAN": 1.94, "PBEsol": 2.02, "RPBE": 2.13}}, "along [1-10]": {"carried_in_r²SCAN_by": "Ar as an interstitial, or on a site beside an interstitial Ta atom", "activation_energy_eV": {"r²SCAN": 2.04, "PBEsol": 2.07, "RPBE": 2.21}}, "along [11-1]": {"carried_in_r²SCAN_by": "Ar as an interstitial, or on a site beside an interstitial Ta atom", "activation_energy_eV": {"r²SCAN": 2.36, "PBEsol": 2.34, "RPBE": 2.46}}, "segregation_energy_eV_negative_if_bound": {"r²SCAN": -0.29, "PBEsol": -0.29, "RPBE": -0.28}, "easiest_top_over_the_lowest_state_in_the_perfect_crystal_eV": {"r²SCAN": 1.75, "PBEsol": 1.78, "RPBE": 1.94}, "easiest_direction_less_the_perfect_crystal_eV": {"r²SCAN": 0.1, "PBEsol": 0.05, "RPBE": 0.09}, "agreement": "In r²SCAN and RPBE the activation energy is higher along the boundary. In PBEsol the difference is within 0.05 eV of zero. They span 0.05 eV, or 50% of the largest.", "with_the_segregation_energy_counted": {"about": "That difference plus the segregation energy is the change in the activation energy of the flux of Ar, while it's dilute and in equilibrium with the perfect crystal. A strongly bound one soon fills its sites, and then gains less.", "easiest_direction_less_the_perfect_crystal_eV": {"r²SCAN": -0.18, "PBEsol": -0.24, "RPBE": -0.19}, "agreement": "The methods agree on the sign. In r²SCAN, PBEsol and RPBE that flux has a lower activation energy along the boundary. They span 0.06 eV, or 25% of the largest."}, "log10_rates": {"about": "The common logarithm of (kT/h) exp(−E/kT), per second, with that activation energy as E. The prefactor is assumed, and entropies and correlation are left out, so it may be off by a few powers of ten.", "at_100_C": {"easiest direction": {"r²SCAN": -14.7, "PBEsol": -15.1, "RPBE": -17.0, "spread": 2.3}, "perfect crystal": {"r²SCAN": -13.3, "PBEsol": -14.4, "RPBE": -15.9, "spread": 2.6}}, "at_400_C": {"easiest direction": {"r²SCAN": -2.1, "PBEsol": -2.4, "RPBE": -3.4, "spread": 1.3}, "perfect crystal": {"r²SCAN": -1.4, "PBEsol": -2.0, "RPBE": -2.8, "spread": 1.4}}}}, "structures": {"of": "Ar as an interstitial, or on a site beside an interstitial Ta atom, at the boundary, relaxed in r²SCAN", "cell_A": [[9.3474, 0.0, 0.0], [4.6737, 8.5862, 0.0], [0.0, 0.0, 24.359]], "boundary_at_z_A": 12.18, "symbols": "Ta Ta Ta Ta Ta Ta Ta Ta Ta Ta Ta Ta Ta Ta Ta Ta Ta Ta Ta Ta Ta Ta Ta Ta Ta Ta Ta Ta Ta Ta Ta Ta Ta Ta Ta Ta Ta Ta Ta Ta Ta Ta Ta Ta Ta Ta Ta Ta Ta Ta Ta Ta Ta Ta Ta Ta Ta Ta Ta Ta Ta Ta Ta Ta Ta Ta Ta Ta Ta Ta Ta Ta Ta Ta Ta Ta Ta Ta Ta Ta Ta Ta Ta Ta Ta Ta Ta Ta Ta Ta Ta Ta Ta Ta Ta Ta Ta Ta Ta Ta Ta Ta Ta Ta Ta Ta Ta Ta Ar", "lowest_form_A": [[1.17, 1.59, 0.67], [3.5, 0.16, 23.69], [5.84, 1.59, 0.67], [8.18, 0.16, 23.69], [5.84, 4.45, 0.67], [8.18, 3.02, 23.69], [5.84, 7.32, 0.67], [8.18, 5.88, 23.69], [10.52, 4.45, 0.67], [12.85, 3.02, 23.69], [10.52, 7.32, 0.67], [12.85, 5.88, 23.69], [3.5, 0.72, 2.06], [1.17, 2.63, 3.36], [3.5, 1.65, 4.7], [1.16, 0.69, 6.04], [3.5, 2.6, 7.4], [1.17, 1.64, 8.72], [3.51, 0.68, 10.06], [1.17, 2.58, 11.42], [3.51, 1.6, 12.76], [1.19, 3.52, 14.08], [3.5, -0.17, 15.51], [1.29, 1.3, 16.87], [3.5, 2.14, 18.3], [1.17, 0.26, 19.64], [3.5, 1.22, 20.98], [1.18, 2.19, 22.31], [8.18, 0.72, 2.06], [5.84, 2.63, 3.37], [8.17, 1.66, 4.7], [5.84, 0.69, 6.04], [8.18, 2.6, 7.39], [5.84, 1.64, 8.72], [8.18, 0.7, 10.07], [5.85, 2.58, 11.42], [8.18, 1.63, 12.77], [5.82, 3.52, 14.08], [5.82, 0.65, 14.06], [5.71, 1.31, 16.87], [8.18, 2.48, 18.67], [5.83, 0.26, 19.64], [8.18, 1.22, 21.06], [5.82, 2.19, 22.31], [8.18, 3.58, 2.06], [5.84, 5.49, 3.36], [8.17, 4.52, 4.71], [5.84, 3.56, 6.05], [8.18, 5.46, 7.39], [5.84, 4.5, 8.72], [8.18, 3.55, 10.08], [5.86, 5.44, 11.41], [8.18, 4.5, 12.78], [5.83, 6.38, 14.06], [8.18, 2.92, 15.35], [5.84, 4.18, 16.87], [8.18, 5.14, 18.27], [5.77, 3.16, 19.65], [8.18, 4.13, 21.0], [5.84, 5.06, 22.29], [8.18, 6.45, 2.06], [5.84, 8.35, 3.36], [8.17, 7.38, 4.7], [5.84, 6.42, 6.04], [8.18, 8.33, 7.39], [5.85, 7.36, 8.72], [8.18, 6.4, 10.07], [5.86, 8.32, 11.4], [8.18, 7.35, 12.76], [5.87, 9.24, 14.06], [8.18, 5.65, 15.51], [5.82, 7.0, 16.86], [8.18, 7.9, 18.29], [5.82, 6.01, 19.61], [8.18, 6.97, 20.97], [5.85, 7.92, 22.28], [12.85, 3.58, 2.06], [10.51, 5.49, 3.36], [12.85, 4.52, 4.7], [10.51, 3.56, 6.05], [12.85, 5.46, 7.39], [10.52, 4.5, 8.72], [12.86, 3.54, 10.07], [10.51, 5.44, 11.41], [12.86, 4.43, 12.75], [10.53, 6.38, 14.07], [12.85, 2.65, 15.5], [10.52, 4.18, 16.86], [12.85, 5.0, 18.27], [10.58, 3.16, 19.65], [12.85, 4.1, 20.98], [10.52, 5.06, 22.29], [12.85, 6.44, 2.06], [10.51, 8.35, 3.36], [12.85, 7.38, 4.71], [10.51, 6.42, 6.04], [12.85, 8.33, 7.39], [10.52, 7.36, 8.72], [12.86, 6.4, 10.06], [10.51, 8.32, 11.4], [12.86, 7.29, 12.65], [12.85, 8.11, 15.17], [12.85, 5.42, 15.46], [10.54, 7.0, 16.86], [12.85, 7.78, 18.37], [10.53, 6.01, 19.61], [12.85, 6.95, 21.0], [10.51, 7.92, 22.28], [8.18, 1.1, 16.85]], "top_of_the_easiest_route_A": [[1.17, 1.59, 0.67], [3.5, 0.16, 23.69], [5.84, 1.59, 0.67], [8.18, 0.16, 23.69], [5.84, 4.45, 0.67], [8.18, 3.02, 23.69], [5.84, 7.32, 0.67], [8.18, 5.88, 23.69], [10.52, 4.45, 0.67], [12.85, 3.02, 23.69], [10.52, 7.32, 0.67], [12.85, 5.88, 23.69], [3.5, 0.77, 2.06], [1.17, 2.7, 3.36], [3.5, 1.75, 4.71], [1.16, 0.82, 6.04], [3.5, 2.72, 7.41], [1.15, 1.78, 8.72], [3.5, 0.86, 10.02], [1.18, 2.75, 11.41], [3.5, 1.51, 12.81], [1.14, 2.01, 14.25], [3.52, 0.21, 15.57], [1.2, 1.12, 16.95], [3.52, 2.11, 18.3], [1.17, 0.21, 19.65], [3.51, 1.19, 20.98], [1.17, 2.14, 22.29], [8.18, 0.77, 2.06], [5.84, 2.7, 3.36], [8.18, 1.75, 4.7], [5.84, 0.82, 6.04], [8.17, 2.72, 7.36], [5.84, 1.78, 8.72], [8.16, 0.93, 10.11], [5.83, 2.74, 11.41], [8.16, 0.87, 12.94], [5.88, 2.04, 14.25], [8.19, 0.1, 15.62], [5.84, 1.14, 16.94], [8.19, 2.07, 18.3], [5.85, 0.21, 19.65], [8.18, 1.18, 20.99], [5.84, 2.14, 22.29], [8.18, 3.63, 2.06], [5.84, 5.56, 3.36], [8.18, 4.61, 4.69], [5.84, 3.68, 6.04], [8.17, 5.58, 7.36], [5.81, 4.65, 8.72], [8.18, 3.76, 9.97], [5.86, 5.62, 11.43], [8.17, 3.47, 12.7], [5.87, 4.87, 14.26], [8.2, 2.94, 15.62], [5.88, 3.99, 16.95], [8.19, 4.93, 18.42], [5.85, 3.07, 19.64], [8.18, 4.04, 21.01], [5.84, 5.01, 22.3], [8.18, 6.49, 2.06], [5.84, 8.42, 3.36], [8.17, 7.48, 4.7], [5.83, 6.55, 6.04], [8.17, 8.46, 7.37], [5.82, 7.51, 8.71], [8.17, 6.58, 9.96], [5.78, 8.51, 11.41], [8.1, 7.57, 12.45], [5.84, 7.79, 14.25], [8.19, 5.96, 15.96], [5.83, 6.87, 16.97], [8.2, 7.84, 18.31], [5.84, 5.93, 19.67], [8.18, 6.92, 21.01], [5.84, 7.87, 22.3], [12.85, 3.63, 2.06], [10.51, 5.56, 3.36], [12.85, 4.61, 4.7], [10.52, 3.68, 6.05], [12.85, 5.6, 7.39], [10.55, 4.65, 8.72], [12.86, 3.72, 10.04], [10.53, 5.6, 11.4], [12.9, 4.14, 12.84], [10.64, 4.78, 14.32], [12.88, 3.03, 15.6], [10.53, 3.98, 16.97], [12.87, 4.95, 18.3], [10.53, 3.06, 19.64], [12.86, 4.04, 21.0], [10.52, 5.01, 22.3], [12.85, 6.49, 2.06], [10.51, 8.42, 3.36], [12.85, 7.48, 4.7], [10.52, 6.54, 6.04], [12.85, 8.46, 7.39], [10.52, 7.51, 8.72], [12.85, 6.57, 10.08], [10.51, 8.46, 11.44], [12.86, 6.82, 12.9], [10.53, 7.79, 14.25], [12.9, 5.84, 15.6], [10.56, 6.87, 16.97], [12.87, 7.81, 18.31], [10.54, 5.94, 19.67], [12.86, 6.9, 21.0], [10.52, 7.87, 22.3], [8.4, 5.58, 13.64]]}, "notes_on_the_results": {"doubts": ["For Ar in place of Ta, with one Ta vacancy, at the boundary: in this narrow cell it can travel through its periodic image, by a closed row of displaced atoms or by leaving a part of itself behind, which is no lone defect's route. Such forms, and the hops whose proposed paths do so, were set aside. ", "For Ar in place of Ta, with one Ta vacancy, at the boundary: its highest hop along [1-10] moves 5 atoms at once, by 7.8 Å in all, in a cell only 9.3 Å wide, so its barrier may depend on that width."]}, "run_times": ["search for forms and paths on the learned potential PET-MAD, 50 runs (107 to 129 atoms): 1 to 1,941 s each on 8 vCPUs (AMD EPYC 9755).", "search for forms and paths on the learned potential PET-MAD, 3 runs (107 to 109 atoms): 1,643 to 2,637 s each on 16 vCPUs (AMD EPYC 9755).", "force constants on the learned potential PET-MAD, from which DFT's optimiser starts, 28 runs (107 to 109 atoms): 26 to 159 s each on 8 vCPUs (AMD EPYC 9755).", "r²SCAN relaxations of forms, paths and saddles in the DFT code, 47 runs (107 to 109 atoms): 23 to 284 s each on one H100.", "r²SCAN single point, with a search for lower electronic states, in the DFT code, 20 runs (107 to 109 atoms): 1,571 to 3,801 s each on 8 vCPUs (AMD EPYC, AMD EPYC 9755).", "PBEsol stresses of the perfect crystal, for its lattice, in the DFT code (1 atoms): 38 s on 16 vCPUs (Intel Xeon).", "PBEsol single point, with a search for lower electronic states, in the DFT code, 12 runs (107 to 109 atoms): 1,465 to 2,898 s each on 8 vCPUs (AMD EPYC 9755).", "RPBE stresses of the perfect crystal, for its lattice, in the DFT code (1 atoms): 9 s on 16 vCPUs (Intel Xeon).", "RPBE single point, with a search for lower electronic states, in the DFT code, 12 runs (107 to 109 atoms): 1,375 to 1,959 s each on 8 vCPUs (AMD EPYC 9755).", "r²SCAN relaxations of forms, paths and saddles in the DFT code, 11 runs (127 to 129 atoms): 596 to 3,875 s each on 8 vCPUs (AMD EPYC 9755).", "r²SCAN single point, with a search for lower electronic states, in the DFT code, 7 runs (127 to 129 atoms): 42 to 54 s each on one H100.", "PBEsol single point, with a search for lower electronic states, in the DFT code, 7 runs (127 to 129 atoms): 16 to 27 s each on one H100.", "RPBE single point, with a search for lower electronic states, in the DFT code, 7 runs (127 to 129 atoms): 16 to 35 s each on one H100.", "r²SCAN single point, with a search for lower electronic states, in the DFT code (128 atoms): 503 s on 16 vCPUs (Intel Xeon)."]}